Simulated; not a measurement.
{"material": "amorphous SiO₂/largely crystalline HfO₂ with an oxide layer of 75% Nb and 25% Mg", "family": "dipole layers between amorphous silica and largely crystalline hafnia", "design": {"dopant": "Mg", "codopant": "Nb", "share": 75}, "added_cations_1e14_per_cm2": {"Mg": 1.81, "Nb": 5.44}, "method": "Learned potentials made this structure. NEP89 quenched the two films, and PET-MAD relaxed them, and then, with every mass set to 25 u, melted the middle of the stack at 5000 K, held it at 3200 K for 4.5 ps, cooled it to 1400 K in 9 ps and then to 100 K, and relaxed it. r²SCAN at 500 eV (PAW, Γ point, dipole correction) then relaxed it for up to 12 steps, towards 0.12 eV/Å. Atoms tagged 0 stayed where the potentials put them, and those tagged 2 moved as one body. The undoped stacks' and crystalline oxides' values were calculated beforehand in the DFT code, with the same PAW files. A threshold shift is the vacuum step of a blank, which is the same stack with a layer of HfO₂, less this stack's.", "check_against_measurements": "This method missed its check: for six elements, differences between mean shifts were 0.32 V off, where 0.25 was allowed and predicting no change gives 0.44. That supports a large change's direction, and not its size. The other quantities are unchecked. No measured shift was compared for Nb.", "limits": "There is no silicon channel, gate metal or fixed charge, and the layer was put at the interface by hand. The potentials have no explicit long-range electrostatics. PET-MAD's energies favour large dipoles more than r²SCAN's do, so it probably exaggerates differences between layers. The slab's free faces can set its gap. The melt's height is fixed by an assumed volume for each oxide, which the added thickness mostly repeats.", "note": "This is one small glass. Its step scatters from glass to glass by 0.6 to 1.2 V, depending on the layer, so only the mean of many is a prediction. A state's shares are as the DFT code divides it among the atoms, and another division would give other shares.", "zero_of_the_shifts": "The blank only adds HfO₂ to HfO₂, which should shift nothing, yet its vacuum step lies 0.26 ± 0.05 V from that of the stack with no layer, for an unknown cause. So the zero of these shifts is unsure by about that much, and those from the blank were mostly more negative than the measured ones. This layer's mean shift is negative from the blank and positive from the stack with no layer, so the calculation doesn't show which way it moves a threshold.", "threshold_shift_of_all_cells_V": {"mean": -0.23, "standard_error": 0.07, "cells": 128, "mean_from_the_stack_with_no_layer": 0.035}, "r2SCAN": {"vacuum_step_hafnia_less_silica_eV": 0.01, "slab_gap_eV": 3.408, "highest_filled_state_shares": {"O": 0.95, "Si": 0.0, "Hf": 0.05, "Nb": 0.0, "Mg": 0.0}, "lowest_empty_state_shares": {"O": 0.32, "Si": 0.0, "Hf": 0.06, "Nb": 0.61, "Mg": 0.0}, "threshold_shift_V": -1.65, "largest_force_left_eV_per_angstrom": 0.116, "dopants": {"Mg": {"effective_coordination_number": 4.6, "oxygen_bond_angstrom": 2.036, "share_of_its_oxygens_on_Si": 0.89, "share_of_its_oxygens_on_Hf": 0.0}, "Nb": {"effective_coordination_number": 4.42, "oxygen_bond_angstrom": 1.904, "share_of_its_oxygens_on_Si": 0.17, "share_of_its_oxygens_on_Hf": 0.67}}, "Si_O_Si_bridges": 45, "oxygens_on_one_Si": 7, "O_O_bonds": 0}, "HSE06_on_that_structure": {"vacuum_step_hafnia_less_silica_eV": -0.014, "slab_gap_eV": 4.474}, "structure_from_the_learned_potentials": {"cell_angstrom": [10.5, 10.5, 29.0], "elements": "O O Si O Si O Si O O O O Si O Si O O Si O O O O O O Si O O O O Si O O O Si Si Si O O Si O O Si O Si O O Si Si O O Si O Si Si O Si Si O O O O O O O O O O O Si O O Si Si O O Hf Hf O O O Hf Hf O O O O Hf Hf O Hf O Hf Hf O O O O O O O Hf Hf O O O O O O O O O Hf Hf O O O Hf Hf O O Hf O Hf O O O O Hf O Hf Hf O Hf Hf O O O O O Hf O Hf O O O O O O O O O O O O Nb Nb Nb O O O Nb Mg O O O Mg Nb O O Nb", "tags": "0000110011101101010100000011000010000101101100111010111101000110010010101112212211121221222121112122111121111221121212222122211122211222121212211111111111111111111111111", "positions_angstrom": [[2.664, 7.051, 7.303], [5.564, 3.476, 7.775], [6.219, 0.589, 6.805], [2.446, 10.055, 8.715], [4.434, 4.083, 11.742], [8.353, 10.216, 9.889], [6.163, 3.412, 6.274], [1.375, 8.033, 5.271], [5.355, 8.482, 11.395], [6.601, 6.686, 9.858], [9.72, 8.737, 11.602], [8.824, 4.387, 7.092], [4.976, 5.677, 11.651], [5.985, 1.752, 13.362], [7.292, 1.156, 7.917], [10.447, 6.162, 11.916], [5.41, 6.345, 5.781], [4.007, 7.118, 9.649], [6.736, 7.254, 5.472], [0.413, 10.352, 9.944], [0.376, 8.959, 7.522], [8.032, 5.595, 7.772], [9.531, 3.603, 8.333], [0.558, 3.048, 8.355], [3.46, 4.846, 8.353], [6.916, 9.828, 6.07], [6.187, 0.377, 12.418], [5.837, 0.244, 9.912], [0.179, 8.973, 5.924], [4.008, 6.889, 5.087], [3.392, 2.081, 8.375], [5.607, 4.732, 5.457], [9.869, 5.026, 12.996], [7.649, 8.38, 6.262], [3.836, 6.4, 8.23], [9.908, 4.815, 5.952], [5.872, 1.86, 5.808], [9.583, 10.207, 10.927], [5.21, 6.528, 7.379], [1.014, 7.859, 9.908], [8.525, 2.324, 11.882], [7.77, 8.082, 7.873], [5.25, 6.99, 10.715], [9.159, 6.854, 9.766], [9.162, 8.438, 5.625], [3.307, 0.58, 7.752], [7.846, 6.796, 8.842], [9.467, 0.975, 11.903], [9.47, 3.702, 11.97], [0.934, 4.253, 5.846], [2.947, 3.968, 12.298], [4.21, 3.451, 8.639], [7.281, 0.888, 9.539], [2.217, 9.398, 13.623], [1.044, 9.184, 8.964], [5.246, 10.137, 11.312], [0.987, 2.714, 5.225], [4.555, 3.438, 10.219], [1.383, 4.032, 7.376], [1.86, 5.415, 5.213], [4.829, 0.07, 7.501], [1.172, 2.881, 9.811], [7.7, 2.19, 10.456], [2.594, 0.757, 6.298], [7.766, 3.491, 6.293], [7.625, 2.303, 13.204], [0.278, 0.039, 5.417], [2.464, 6.873, 5.683], [3.694, 0.155, 11.383], [0.528, 1.597, 7.606], [10.221, 7.366, 10.856], [1.073, 1.298, 6.076], [4.946, 3.436, 20.301], [5.951, 9.902, 16.384], [8.971, 5.13, 19.659], [2.393, 8.722, 23.493], [0.923, 8.725, 22.099], [1.846, 9.037, 19.131], [8.894, 8.733, 21.892], [2.395, 1.72, 23.492], [8.497, 9.024, 19.838], [10.077, 10.424, 20.267], [0.668, 10.239, 16.57], [1.247, 10.473, 23.913], [2.087, 1.423, 18.794], [2.394, 5.218, 23.49], [10.311, 3.471, 22.377], [4.917, 6.957, 20.311], [7.648, 5.223, 23.477], [3.692, 6.97, 23.862], [5.057, 6.972, 22.387], [3.858, 1.839, 19.707], [3.691, 10.471, 23.868], [4.414, 5.027, 17.899], [7.648, 3.677, 19.851], [1.446, 7.413, 16.74], [8.894, 1.722, 21.895], [7.529, 2.032, 17.726], [0.926, 5.22, 22.094], [5.055, 10.472, 22.389], [3.922, 5.186, 19.774], [4.4, 1.06, 13.88], [4.45, 10.418, 20.19], [6.271, 1.653, 15.041], [3.64, 8.726, 21.906], [3.943, 2.915, 15.705], [9.803, 7.105, 20.136], [2.54, 3.673, 19.641], [3.214, 5.262, 14.971], [6.169, 8.723, 22.093], [5.058, 3.471, 22.386], [0.948, 3.303, 18.537], [10.157, 3.434, 20.223], [6.172, 1.72, 22.1], [10.029, 1.788, 18.294], [10.313, 6.972, 22.375], [3.721, 8.53, 19.748], [8.944, 6.975, 23.845], [6.501, 10.47, 23.911], [7.646, 8.723, 23.478], [8.897, 5.224, 21.892], [1.778, 8.947, 15.566], [1.247, 3.472, 23.913], [8.943, 10.475, 23.855], [3.643, 1.719, 21.906], [9.693, 8.95, 18.1], [0.665, 0.077, 18.574], [8.679, 0.534, 15.632], [7.649, 1.721, 23.482], [10.309, 10.475, 22.38], [3.692, 3.468, 23.862], [4.81, 4.783, 16.07], [8.487, 1.93, 19.71], [6.172, 5.223, 22.092], [6.502, 3.476, 23.908], [1.25, 6.969, 23.908], [4.398, 8.205, 17.864], [8.942, 3.474, 23.848], [0.854, 7.173, 18.615], [3.643, 5.218, 21.906], [8.015, 5.601, 15.951], [0.925, 1.723, 22.097], [6.503, 6.974, 23.906], [3.295, 10.253, 16.036], [0.692, 4.334, 13.662], [1.9, 1.836, 14.451], [2.472, 6.668, 19.612], [4.697, 1.546, 17.865], [8.251, 5.701, 17.891], [1.406, 3.657, 16.564], [7.042, 8.202, 18.693], [8.076, 7.927, 16.089], [5.379, 3.144, 12.683], [9.314, 9.349, 16.076], [2.139, 3.704, 14.914], [6.091, 8.196, 17.112], [8.809, 5.607, 14.017], [0.265, 5.228, 18.526], [6.687, 4.058, 15.78], [7.924, 2.356, 16.036], [1.193, 3.371, 11.751], [7.512, 0.19, 19.872], [9.126, 3.74, 16.023], [10.37, 8.695, 14.764], [2.129, 1.103, 10.214], [2.671, 0.634, 13.195], [1.545, 1.442, 11.969], [6.01, 6.533, 16.032], [4.659, 0.985, 16.124]]}, "structure_after_r2SCAN": {"cell_angstrom": [10.5, 10.5, 29.0], "elements": "O O Si O Si O Si O O O O Si O Si O O Si O O O O O O Si O O O O Si O O O Si Si Si O O Si O O Si O Si O O Si Si O O Si O Si Si O Si Si O O O O O O O O O O O Si O O Si Si O O Hf Hf O O O Hf Hf O O O O Hf Hf O Hf O Hf Hf O O O O O O O Hf Hf O O O O O O O O O Hf Hf O O O Hf Hf O O Hf O Hf O O O O Hf O Hf Hf O Hf Hf O O O O O Hf O Hf O O O O O O O O O O O O Nb Nb Nb O O O Nb Mg O O O Mg Nb O O Nb", "tags": "0000110011101101010100000011000010000101101100111010111101000110010010101112212211121221222121112122111121111221121212222122211122211222121212211111111111111111111111111", "positions_angstrom": [[2.664, 7.051, 7.303], [5.564, 3.476, 7.775], [6.219, 0.589, 6.805], [2.446, 10.055, 8.715], [4.443, 4.144, 11.714], [8.343, 10.233, 9.877], [6.163, 3.412, 6.274], [1.375, 8.033, 5.271], [5.352, 8.542, 11.374], [6.608, 6.712, 9.86], [9.712, 8.753, 11.558], [8.824, 4.387, 7.092], [4.962, 5.737, 11.629], [5.98, 1.849, 13.321], [7.292, 1.156, 7.917], [10.503, 6.174, 11.835], [5.41, 6.345, 5.781], [4.018, 7.154, 9.624], [6.736, 7.254, 5.472], [0.401, 10.381, 9.921], [0.376, 8.959, 7.522], [8.032, 5.595, 7.772], [9.531, 3.603, 8.333], [0.558, 3.048, 8.355], [3.46, 4.846, 8.353], [6.916, 9.828, 6.07], [6.18, 0.446, 12.403], [5.827, 0.284, 9.902], [0.179, 8.973, 5.924], [4.008, 6.889, 5.087], [3.392, 2.081, 8.375], [5.607, 4.732, 5.457], [9.857, 5.088, 12.925], [7.649, 8.38, 6.262], [3.836, 6.4, 8.23], [9.908, 4.815, 5.952], [5.872, 1.86, 5.808], [9.577, 10.231, 10.908], [5.21, 6.528, 7.379], [1.034, 7.884, 9.889], [8.531, 2.366, 11.848], [7.77, 8.082, 7.873], [5.253, 7.048, 10.705], [9.181, 6.87, 9.73], [9.162, 8.438, 5.625], [3.307, 0.58, 7.752], [7.849, 6.8, 8.842], [9.464, 1.007, 11.872], [9.46, 3.745, 11.911], [0.934, 4.253, 5.846], [2.957, 3.995, 12.254], [4.21, 3.451, 8.639], [7.275, 0.906, 9.538], [2.21, 9.487, 13.572], [1.041, 9.21, 8.96], [5.23, 10.199, 11.31], [0.987, 2.714, 5.225], [4.57, 3.465, 10.206], [1.383, 4.032, 7.376], [1.86, 5.415, 5.213], [4.829, 0.07, 7.501], [1.185, 2.891, 9.799], [7.702, 2.219, 10.426], [2.594, 0.757, 6.298], [7.766, 3.491, 6.293], [7.64, 2.359, 13.172], [0.278, 0.039, 5.417], [2.464, 6.873, 5.683], [3.685, 0.219, 11.37], [0.528, 1.597, 7.606], [10.239, 7.391, 10.819], [1.073, 1.298, 6.076], [4.826, 3.664, 20.186], [5.895, 10.074, 16.268], [8.842, 5.36, 19.54], [2.24, 8.958, 23.379], [0.77, 8.961, 21.985], [1.728, 9.263, 19.026], [8.74, 8.969, 21.778], [2.242, 1.956, 23.378], [8.376, 9.255, 19.722], [9.95, 10.66, 20.145], [0.601, 10.404, 16.464], [1.094, 10.709, 23.799], [1.961, 1.65, 18.71], [2.241, 5.454, 23.376], [10.158, 3.707, 22.263], [4.804, 7.193, 20.195], [7.494, 5.459, 23.363], [3.539, 7.207, 23.748], [4.904, 7.208, 22.273], [3.73, 2.067, 19.612], [3.538, 10.707, 23.754], [4.348, 5.247, 17.778], [7.538, 3.896, 19.708], [1.36, 7.563, 16.663], [8.741, 1.958, 21.781], [7.427, 2.249, 17.59], [0.773, 5.457, 21.98], [4.902, 10.708, 22.275], [3.83, 5.415, 19.657], [4.389, 1.208, 13.807], [4.322, 10.645, 20.088], [6.229, 1.823, 14.991], [3.486, 8.962, 21.793], [3.913, 3.089, 15.629], [9.671, 7.34, 20.024], [2.436, 3.915, 19.52], [3.184, 5.408, 14.84], [6.016, 8.959, 21.979], [4.905, 3.707, 22.272], [0.831, 3.526, 18.456], [10.024, 3.658, 20.112], [6.018, 1.956, 21.986], [9.92, 2.009, 18.169], [10.159, 7.208, 22.261], [3.606, 8.762, 19.626], [8.791, 7.211, 23.731], [6.348, 10.706, 23.797], [7.493, 8.96, 23.364], [8.744, 5.46, 21.778], [1.71, 9.09, 15.507], [1.094, 3.708, 23.799], [8.789, 10.711, 23.741], [3.49, 1.955, 21.792], [9.567, 9.186, 17.977], [0.551, 0.303, 18.457], [8.654, 0.753, 15.504], [7.496, 1.957, 23.368], [10.156, 10.711, 22.266], [3.538, 3.704, 23.748], [4.774, 4.971, 15.962], [8.376, 2.147, 19.592], [6.018, 5.459, 21.978], [6.349, 3.712, 23.794], [1.096, 7.206, 23.794], [4.31, 8.422, 17.737], [8.789, 3.71, 23.734], [0.743, 7.388, 18.533], [3.49, 5.454, 21.792], [7.955, 5.813, 15.818], [0.772, 1.959, 21.984], [6.35, 7.21, 23.792], [3.216, 10.464, 15.932], [0.668, 4.397, 13.597], [1.865, 1.965, 14.424], [2.373, 6.894, 19.489], [4.599, 1.724, 17.795], [8.143, 5.923, 17.749], [1.36, 3.872, 16.501], [6.954, 8.376, 18.583], [8.008, 8.11, 15.952], [5.434, 3.254, 12.634], [9.237, 9.549, 15.956], [2.125, 3.84, 14.876], [6.014, 8.366, 17.004], [8.777, 5.747, 13.87], [0.143, 5.449, 18.438], [6.646, 4.26, 15.631], [7.899, 2.567, 15.922], [1.196, 3.423, 11.734], [7.39, 0.414, 19.734], [9.085, 3.973, 15.93], [10.32, 8.864, 14.669], [2.149, 1.124, 10.227], [2.648, 0.738, 13.208], [1.525, 1.491, 11.952], [5.921, 6.731, 15.892], [4.622, 1.148, 16.068]]}, "run_times": ["melt and quench of 2 cells with the learned potential PET-MAD, 64 runs (169 atoms): 3,470 to 7,090 s each on 4 vCPUs (AMD EPYC, Intel Xeon).", "r²SCAN relaxation, 128 runs (169 atoms): 114 to 1,054 s each on 16 vCPUs (AMD EPYC, Intel Xeon).", "HSE06 single point, 4 runs (169 atoms): 475 to 845 s each on 16 vCPUs (AMD EPYC, Intel Xeon)."]}